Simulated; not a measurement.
{"formula": "Ag2GeTeS2", "space_group": "Imm2", "property": "surface energy and band edges", "of": {"face": "(1 0 1)", "terminations": ["2 Ag, with Ge at 0.26 Å beneath it as cut", "Te, with 2 S at 0.12 Å beneath it as cut"]}, "method": {"name": "r²SCAN+rVV10 on a slab", "program": "dft"}, "notes": ["The cut breaks 4.6 Ag–S (2.52 Å) and 2.3 Ge–Te (2.66 Å) bonds per nm², for the two new faces together.", "The slab's two sides differ, so its energy and stress are their means, and any pair of numbers is in the order of the terminations.", "The slab is bare and stoichiometric. A learned potential (PET-OMat) chose its cut.", "The values leave out spin–orbit coupling.", "The remaining notes are on the crystal's structure and ground state.", "r²SCAN+rVV10 puts Cu's and Ag's filled d levels too high, so such a compound's gap is typically 0.6 to 1.1 eV too narrow, and can close."], "caution": "Some of these results are doubtful; see the notes after them.", "structure": {"cell": {"a": 4.113, "b": 11.938, "c": 6.065}, "sites": [["Ag", "4d", 0, 0.3204, 0], ["Ge", "2a", 0, 0, 0.0779], ["Te", "2b", 0, 0.5, 0.3006], ["S", "4d", 0, 0.1577, 0.2643]], "relaxed_in": "r²SCAN+rVV10", "starting_structure": "a calculated one, made by putting other elements into a structure from the Materials Project or the Crystallography Open Database and relaxing it with the learned potential PET-OMat", "slab": {"atoms": 42, "thickness_A": 23.8, "surface_cell": {"a": 7.0, "b": 7.0, "gamma": 116.9}}}, "values": {"mean_surface_energy_J_per_m2": null, "ionisation_energy_eV": null, "electron_affinity_eV": null}, "ground_state": {"method": "r²SCAN+rVV10", "program": "dft", "energy_above_hull_meV_per_atom": 37, "magnetic_order": "none"}, "notes_on_the_results": {"notes": ["As cut, the slab seems to have an electric field inside, from a polar cut or from charge that passes between its sides, and it wasn't relaxed. Another termination of this face needn't have one. Such a field tilts a slab's levels, and makes its energy depend on its thickness. So its figures are unreliable, and none is given as a value."], "on_the_method": {"known_error": "None applies, since it gives no value."}}, "run_times": {"this_property": ["The learned potential PET-OMat, first guess at the structure, which DFT may not use (6 atoms): 11 s on 4 vCPUs (Intel Xeon).", "The learned potential PET-OMat, screening and relaxations of candidate slabs, 4 runs (at most 128 atoms): from 31 s (1 face) to 3.1 min (14 faces) on 16 vCPUs, summing to 5.5 min.", "r²SCAN+rVV10 relaxation in a fixed cell, 4 runs (cell with vacuum, 6 steps): from 15 s (18 atoms, 24 k-points) to 43 s (48 atoms, 8 k-points) on 16 vCPUs (AMD EPYC), summing to 1.9 min.", "r²SCAN+rVV10 single point, 7 runs: from 15 s (6 atoms, 160 k-points) to 53 s (12 atoms, 112 k-points) on 4 vCPUs, summing to 3.7 min.", "r²SCAN+rVV10 single point, 13 runs: from 11 s (12 atoms, 120 k-points) to 4.7 min (84 atoms, 40 k-points, cell with vacuum) on 16 vCPUs, summing to 15 min.", "r²SCAN+rVV10 single point with band energies, 2 runs (cell with vacuum): 32 s (24 atoms, 35 k-points, bands at 26 k-points) and 50 s (48 atoms, 15 k-points, bands at 14 k-points) on 16 vCPUs (AMD EPYC).", "r²SCAN+rVV10 single point with band energies (6 atoms, 135 k-points, bands at 1 k-point): 7 s on 4 vCPUs (AMD EPYC).", "HSE06 single point with band energies (6 atoms, 135 k-points, bands at 1 k-point): 14 s on 16 vCPUs (AMD EPYC).", "HSE06 single point, 3 runs: from 17 s (6 atoms, 135 k-points) to 72 s (30 atoms, 6 k-points, cell with vacuum) on 16 vCPUs (AMD EPYC), summing to 2.0 min.", "Together these used 7.3 vCPU-hours.", "These runs were for 5 cuts of its faces together."]}}